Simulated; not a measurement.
{"formula": "Cs3AgMg2Br8", "space_group": "P-3m1", "property": "refractive index and optical absorption", "method": {"name": "r²SCAN+rVV10 by independent particles, moved to HSE06's gap, without excitons, local fields, phonons or spin–orbit coupling", "program": "dft", "known_error": "In our tests on 54 crystals with direct gaps over 1.2 eV, it missed the refractive index measured below the gap by 3% on average, while Abbe numbers were about a quarter too high, and absorption near the edge was often only half the measured."}, "notes": ["The onsets rest on HSE06's gap, which is too narrow in such halides, and leave out excitons, which lower a real edge and so take back part of that error. In our tests on five, that gap lay from 1.5 eV under the measured edge of absorption to 0.3 above it.", "The remaining notes are on the crystal's structure and ground state.", "r²SCAN+rVV10 puts Cu's and Ag's filled d levels too high, so such a compound's gap is typically 1 to 2 eV too narrow, and can close."], "caution": "Some of these results are doubtful; see the notes after them.", "structure": {"cell": {"a": 7.634, "c": 9.975}, "sites": [["Cs", "1a", 0, 0, 0], ["Cs", "2d", "1/3", "2/3", 0.3815], ["Ag", "1b", 0, 0, 0.5], ["Mg", "2d", "1/3", "2/3", 0.7929], ["Br", "2d", "1/3", "2/3", 0.0364], ["Br", "6i", 0.163, 0.837, 0.6854]], "relaxed_in": "r²SCAN+rVV10", "starting_structure": "a calculated one from the Alexandria database"}, "values": {"refractive_index_at_long_wavelengths": 1.72, "electronic_permittivity": 2.97, "refractive_index_at_589_nm": 1.75, "refractive_index_at_589_nm_by_polarisation": {"across c": 1.74, "along c": 1.77}, "birefringence_at_long_wavelengths": 0.03, "birefringence_at_589_nm": 0.031, "abbe_number": 35, "onset_of_direct_absorption_at_1_per_μm_eV": 4.98, "onset_above_band_gap_eV": 0.55, "onset_of_direct_absorption_at_10_per_μm_eV": 6.01, "direct_absorption_at_589_nm_per_μm": 0, "efficiency_of_an_ideal_solar_cell_0.5_μm_thick_by_direct_absorption_percent": 0.0}, "ground_state": {"method": "r²SCAN+rVV10", "program": "dft", "energy_above_hull_meV_per_atom": 59, "magnetic_order": "none"}, "notes_on_the_results": {"notes": ["Every transition is moved up by 0.77 eV, which makes the least direct gap 4.49 eV, as in HSE06. The band gap in HSE06 is 4.43 eV, and without phonons nothing is absorbed between the two.", "The transition across r²SCAN+rVV10's least direct gap, at Γ, is forbidden or nearly so: its Kane energy 2|p|²/m is under 0.01 eV. The first transition at that point whose mean Kane energy is 1 eV or more lies 0.49 eV higher.", "Direct absorption that is under 1 per μm, but can still matter in a thick piece, begins at the least direct gap of 4.49 eV.", "Some polarisation reaches 1 per μm at 4.96 eV, and at 5.37 eV all of them do, a spread of 0.41 eV. By axis, it is first reached at 4.96 eV across c and 5.37 eV along c.", "Up to 11 eV, the mean ε₂, smoothed by 0.1 eV, has peaks of 2.7 at 6.9 eV, 4.0 at 8.2 eV and 4.0 at 9.6 eV.", "Spin–orbit coupling, which is left out, narrows the band gap by 0.09 eV, and may move the onsets by as much."]}, "run_times": {"this_property": ["HSE06 single point with band energies (14 atoms, 18 k-points, bands at 2 k-points): 28 s on 16 vCPUs (Intel Xeon).", "r²SCAN+rVV10 single point with independent-particle optics (14 atoms, 36 k-points, 147 bands, k·p interpolation between the k-points): 79 s on 4 vCPUs (Intel Xeon).", "r²SCAN+rVV10 single point with independent-particle optics (14 atoms, 36 k-points, 1 k-point for the optics, 40 empty bands): 46 s on 4 vCPUs (Intel Xeon).", "Together these used 16 vCPU-minutes."]}}